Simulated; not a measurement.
{"formula": "Rb2NbI2Cl4", "space_group": "Fmmm", "property": "refractive index and optical absorption", "method": {"name": "r²SCAN+rVV10 by independent particles, moved to HSE06's gap, without excitons, local fields, phonons or spin–orbit coupling", "program": "dft", "known_error": "We have no test on magnets, and in our tests on 54 other crystals with direct gaps over 1.2 eV, it missed the refractive index measured below the gap by 3% on average."}, "notes": ["Spin–orbit coupling, which is left out, may change the gap and this spectrum.", "The onsets share the error of HSE06's gap. In our one test on a magnet of a 4d or 5d metal HSE06's gap was about 2 eV wider than the measured one, and in 44 magnetic insulators of 3d metals it missed by 0.7 eV on average.", "The remaining notes are on the crystal's structure and ground state.", "Without a U, the gap in r²SCAN+rVV10 of a compound with moments on an open d shell can be several times too narrow.", "r²SCAN+rVV10 can choose the wrong magnetic order, or give one to a crystal that really has none."], "caution": "Some of these results are doubtful; see the notes after them.", "structure": {"cell": {"a": 10.074, "b": 10.865, "c": 10.748}, "sites": [["Rb", "8f", 0.25, 0.25, 0.25], ["Nb", "4a", 0, 0, 0], ["I", "8i", 0, 0, 0.2632], ["Cl", "8g", 0.2354, 0, 0], ["Cl", "8h", 0, 0.2255, 0]], "relaxed_in": "r²SCAN+rVV10", "starting_structure": "a calculated one, made by putting other elements into a structure from the Materials Project or the Crystallography Open Database and relaxing it with the learned potential PET-OMat"}, "values": {"refractive_index_at_long_wavelengths": 1.94, "electronic_permittivity": 3.78, "refractive_index_at_589_nm": 2.03, "refractive_index_at_589_nm_by_polarisation": {"along a": 2.05, "along b": 1.92, "along c": 2.12}, "birefringence_at_long_wavelengths": 0.157, "birefringence_at_589_nm": 0.203, "abbe_number": null, "onset_of_direct_absorption_at_1_per_μm_eV": 1.86, "onset_above_band_gap_eV": 0.42, "onset_of_direct_absorption_at_10_per_μm_eV": 2.95, "direct_absorption_at_589_nm_per_μm": 0.026, "efficiency_of_an_ideal_solar_cell_0.5_μm_thick_by_direct_absorption_percent": 5.3}, "ground_state": {"method": "r²SCAN+rVV10", "program": "dft", "energy_above_hull_meV_per_atom": 17, "magnetic_order": "antiferromagnetic"}, "notes_on_the_results": {"notes": ["Every transition is moved up by 1.07 eV, which makes the least direct gap 1.46 eV, as in HSE06. That is also its band gap, to within 0.02 eV.", "The transition across r²SCAN+rVV10's least direct gap is forbidden or nearly so: its Kane energy 2|p|²/m is under 0.01 eV. The first transition at that point whose mean Kane energy is 1 eV or more lies 1.59 eV higher.", "Direct absorption that is under 1 per μm, but can still matter in a thick piece, begins at the least direct gap of 1.46 eV.", "Some polarisation reaches 1 per μm at 1.83 eV, but from 1.95 to 2.87 eV none does, and only at 2.92 eV do they all. By axis, it is first reached at 1.83 eV along a, 2.92 eV along b and 1.86 eV along c. In between, the strongest absorption falls back to 0.00 per μm, at 2.67 eV.", "Up to 8 eV, the mean ε₂, smoothed by 0.1 eV, has peaks of 0.14 at 1.9 eV, 1.9 at 3.7 eV, 3.1 at 4.8 eV and 5.2 at 5.7 eV.", "Light of 589 nm lies above the direct gap, so the index there is the real part of a complex one, which we haven't tested and which can change fast with the wavelength. The mean index rises by 0.0844 from 656 to 486 nm, for an Abbe number of 12.2, which doesn't count, since the crystal absorbs at or near those wavelengths.", "Sunlight (AM1.5G) offers 31.0 mA/cm² above the band gap of 1.45 eV, of which a film 500 nm thick on a mirror, with no reflection at its front, absorbs 5.3. With only the radiative loss of a perfect absorber with that gap, a film's efficiency would be 5.3%. That is as uncertain as the absorption near the edge.", "The shift exceeds the gap that it corrects, so the strength of the absorption near the edge is uncertain. Where that absorption is strong, the index is uncertain too, even at long wavelengths. In a magnet one shift for all transitions is crude, and those within an ion's own shell, which colour many such crystals, are missing. If p, d or f levels of I form a band edge, spin–orbit coupling mixes them, which can brighten a weak or forbidden transition, though not one that parity forbids, and can shrink the spread between polarisations.", "A weaker band lies below the main absorption, and the onset at 1 per μm may be either's."]}, "run_times": {"this_property": ["HSE06 single point with band energies (18 atoms, 16 k-points, bands at 4 k-points, spin-polarised): 29 s on 16 vCPUs (AMD EPYC).", "r²SCAN+rVV10 single point with independent-particle optics (18 atoms, 64 k-points, 205 bands, k·p interpolation between the k-points, spin-polarised): 1.8 min on 16 vCPUs (Intel Xeon).", "r²SCAN+rVV10 single point with independent-particle optics (18 atoms, 64 k-points, 1 k-point for the optics, 34 empty bands, spin-polarised): 20 s on 16 vCPUs (AMD EPYC).", "Together these used 41 vCPU-minutes."]}}